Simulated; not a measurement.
{"formula": "CoAu3Zn4", "space_group": "P4/mmm", "property": "Mössbauer parameters", "of": {"nucleus": "197Au"}, "method": {"name": "r²SCAN", "program": "dft", "known_error": "Those of linear gold(I) were 11 to 38% too small, and those of square-planar gold(III) up to 1.9 mm/s off, most of all where the measured one is near zero. These runs use the DFT code's usual PAW data, as the ground state did."}, "notes": ["The hyperfine field rests on the calculated magnetic order, leaves out its orbital and dipolar parts, which can be as large, and isn't given as a value. It has hardly been tested at this nucleus, and may be several times off.", "Spin–orbit coupling is left out, which can move the gradients at and beside Au. In our tests it moved some heavy elements' by next to nothing, and Bi's in Bi₂Se₃ by over half.", "The gradients are those of the magnetic state, whose order, uneven filling of the orbitals or slight distortion can give a site a gradient or an asymmetry that the structure's symmetry forbids.", "The remaining notes are on the crystal's structure and ground state.", "r²SCAN puts the magnetic metals Cr, Fe and Co too low in energy beside many of their compounds, so one that has been made can seem unstable, most of all where that element is among its competing phases.", "r²SCAN can give a metal moments that are too large, or that the real one lacks, and can choose the wrong order."], "caution": "Some of these results are doubtful; see the notes after them.", "structure": {"cell": {"a": 3.058, "c": 12.616}, "sites": [["Co", "1a", 0, 0, 0], ["Au", "1b", 0, 0, 0.5], ["Au", "2g", 0, 0, 0.2353], ["Zn", "2h", 0.5, 0.5, 0.1045], ["Zn", "2h", 0.5, 0.5, 0.3678]], "relaxed_in": "r²SCAN", "starting_structure": "a calculated one from the Alexandria database"}, "values": {"sites": {"Au1": {"isomer_shift_mm_per_s": null, "quadrupole_splitting_mm_per_s": 0.6, "Vzz_1e21_V_per_m2": 5.67, "asymmetry": 0, "Vzz_axis": "along c", "contact_hyperfine_field_T": null}, "Au2": {"isomer_shift_mm_per_s": null, "quadrupole_splitting_mm_per_s": -0.28, "Vzz_1e21_V_per_m2": -2.68, "asymmetry": 0, "Vzz_axis": "along c (towards a neighbouring Co)", "contact_hyperfine_field_T": null}}}, "ground_state": {"method": "r²SCAN", "program": "dft", "energy_above_hull_meV_per_atom": 39, "magnetic_order": "antiferromagnetic"}, "notes_on_the_results": {"notes": ["The parameters are for atoms at rest. Velocities are for the γ ray of 77.3 keV. The splitting has the sign of eQVzz, for the ground level's tabulated quadrupole moment Q of +547 mb (Stone, IAEA, INDC(NDS)-0833, 2021). A site's number counts its element's sites in the structure's order.", "At Au1 the isomer shift comes out as +2.13 mm/s.", "At Au1, a coarser mesh of k-points changes the quadrupole splitting by 0.06 mm/s.", "At Au1 the calculation gives a contact hyperfine field of size 28.4 T.", "At Au2 the isomer shift comes out as +1.89 mm/s.", "At Au2, a coarser mesh of k-points changes the quadrupole splitting by 0.03 mm/s.", "At Au2 the calculation gives a contact hyperfine field of size 13.8 T.", "By Löwdin's projections in the DFT code, Au1's d orbitals hold 9.79 electrons, and dxy + dx²−y² − (dxz + dyz)/2 − dz² is 0.00, with z along the axis of Vzz; Au2's d orbitals hold 9.78 electrons, and dxy + dx²−y² − (dxz + dyz)/2 − dz² is +0.01, with z along the axis of Vzz. These counts move charge from anions to cations, so they compare only between sites with like neighbours, and to about 0.03 electron. A positive imbalance makes Vzz more positive, but uneven p orbitals, which aren't counted, often outweigh it.", "The isomer shift is against a source in Pt, from the density at the nucleus by a straight line that is fitted to the measured shifts of 12 sites. It misses those by nearly a fifth of their range, so the shift isn't given as a value."]}, "run_times": {"this_property": ["r²SCAN single point with electric field gradients (16 atoms, 864 k-points, spin-polarised): 50 s on 16 vCPUs (Intel Xeon).", "r²SCAN single point with electric field gradients on a coarser k-mesh as a check (16 atoms, 384 k-points, spin-polarised): 2.9 min on 4 vCPUs (Intel Xeon).", "r²SCAN single point (16 atoms, 392 k-points, spin-polarised): 38 s on 16 vCPUs (AMD EPYC).", "Together these used 35 vCPU-minutes."]}}